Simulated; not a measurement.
{"formula": "BaMgRh", "space_group": "P4/nmm", "property": "orbital make-up of the electronic states", "method": {"name": "r²SCAN, with Löwdin's projections of the states", "program": "our DFT code", "known_error": "In our tests on 61 crystals, our DFT code and VASP agreed within 0.05 eV on a centre and 1 point on a share nine times in ten, but another choice of orbitals often changes a share by 10 to 60% of itself, and typically moves a centre by 0.1 eV, or by 0.3 for an early metal's d and 0.7 for a metal's p."}, "notes": ["Our DFT code projects the states on free atoms' orbitals, made orthogonal by Löwdin's method, and our own script averages over energy, so counts and shares are approximate.", "A shell's centre is the mean energy of the middle 80% of its filled states, over all its element's atoms, and its marks are the means around their 10% and 90% points. Its count includes its share of the bonds, so a formally empty shell has one too.", "Energies are from the Fermi level, and states are counted down to −12 eV, or −17 for Ba 5p. A shell may have gaps between its marks, so its centre is a mean and needn't be a level. Weight in a distant band can pull a mark far out, and the centre too.", "Densities of states are of both spins, and are converged to about 5%, except beside narrow peaks and in dips. Those at the Fermi level are averaged over about 0.1 eV, so beside a steep edge they take in its tail.", "The empty d shell of Ba is projected on for the shares, and not for the counts.", "The d shell of Ba is wide enough to take in part of the neighbours' states, so its weight at the Fermi level can be too high.", "These states are calculated without spin–orbit coupling, which would split Ba 5p."], "caution": "Some of these results are doubtful; see the notes after them.", "values": {"filled_shells": {"Ba 5p": {"electrons_per_atom": 6.0, "centre_eV": -13.68, "lower_mark_eV": -14.0, "upper_mark_eV": -13.5}, "Rh 4d": {"electrons_per_atom": 9.1, "centre_eV": -1.66, "lower_mark_eV": -2.4, "upper_mark_eV": -1.2}}, "states_at_the_fermi_level_per_eV_per_atom": 0.54, "mean_states_per_eV_per_atom_in_ranges_from_the_fermi_level": {"−1.5 to 0 eV": 1.09, "−0.3 to 0 eV": 0.61, "0 to 0.3 eV": 0.47, "0 to 1.5 eV": 0.55}, "shares_at_the_fermi_level_percent": {"Ba 5d": 39, "Rh 4d": 21, "the rest": 40}, "states_at_the_fermi_level_per_eV_per_atom_of_its_element": {"Ba 5d": 0.63, "Rh 4d": 0.34}}, "structure": {"origin_choice": 2, "cell": {"a": 4.273, "c": 8.631}, "sites": [["Ba", "2c", 0.25, 0.25, 0.3268], ["Mg", "2a", 0.75, 0.25, 0], ["Rh", "2c", 0.25, 0.25, 0.8034]], "relaxed_in": "r²SCAN", "starting_structure": "a calculated one from the Alexandria database"}, "ground_state": {"method": "r²SCAN", "program": "our DFT code", "energy_above_hull_meV_per_atom": 54, "magnetic_order": "none"}, "notes_on_the_results": {"notes": ["Within 1.5 eV of the Fermi level the density of states, per eV and atom and averaged over about 0.1 eV, is highest (3.77) at −1.40 eV. It stays above half of that from −1.88 to −1.18 eV, which reaches beyond those 1.5 eV. Within 1.5 eV of the Fermi level it is lowest (0.11) at −0.80 eV.", "The rest of the states lies in shells that aren't named, such as most elements' outer s, or in no orbital, as between the atoms. At the Fermi level it is so large that the named shells are a poor description. Most metals' empty p shells aren't projected on, so their neighbours' counts and shares take in part of that weight."]}, "run_times": {"this_property": ["Our DFT code, r²SCAN single point with density of states, 2 runs (6 atoms, 256 k-points, 1,800-point k-mesh for the density of states): 28 s each on 4 vCPUs (AMD EPYC).", "Of these, the runs added for the analysis of the shells (methods run: r²SCAN) used 1.9 vCPU-minutes.", "Of these, the runs added for the analysis of the Fermi level (methods run: r²SCAN) used 1.9 vCPU-minutes.", "A calculation may also rest on runs that weren't added for it."]}}